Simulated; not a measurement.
{"formula": "Ca3Pd2Pt", "space_group": "P4/mmm", "property": "electric field gradients and quadrupole couplings", "method": {"name": "r²SCAN", "program": "dft", "known_error": "In our tests on 74 crystals, 83 quadrupole couplings of various elements lay typically 10% from the measured ones, and within 25% four times in five, though small ones can be far off."}, "notes": ["Spin–orbit coupling is left out, which can move the gradients at and beside Pt. In our tests it moved some heavy elements' by next to nothing, and Bi's in Bi₂Se₃ by over half."], "caution": "Some of these results are doubtful; see the notes after them.", "structure": {"cell": {"a": 3.491, "c": 10.478}, "sites": [["Ca", "1a", 0, 0, 0], ["Ca", "2g", 0, 0, 0.3382], ["Pd", "2h", 0.5, 0.5, 0.1673], ["Pt", "1d", 0.5, 0.5, 0.5]], "relaxed_in": "r²SCAN", "starting_structure": "a calculated one from the Alexandria database"}, "values": {"sites": null}, "ground_state": {"method": "r²SCAN", "program": "dft", "energy_above_hull_meV_per_atom": 26, "magnetic_order": "none"}, "notes_on_the_results": {"notes": ["The gradients are for atoms at rest. Vzz is the tensor's principal value of largest size, in 10²¹ V/m², and η its asymmetry. A site's number counts its element's sites in the structure's order. None is given as a value, since a gradient at Pt didn't settle.", "The gradient at Pt didn't settle, since its Vzz of about −0.52 changes by 0.43 on a coarser mesh of k-points.", "Vzz at other sites: Ca1 −0.34, Ca2 +0.10, Pd +0.15. Vzz at Pd is unsure, since it changes much with the k-points.", "At another element's site that isn't called unsure, a coarser mesh of k-points may change the gradient by up to a quarter, or by 0.04 × 10²¹ V/m² where it is small.", "The remaining notes are on the crystal's structure and ground state.", "Another structure of this formula, one from Alexandria in space group Cmmm, lies 5 meV per atom below the crystal."]}, "run_times": {"this_property": ["r²SCAN single point with electric field gradients (6 atoms, 3,240 k-points, 800 eV cutoff): 24 s on 16 vCPUs (Intel Xeon).", "r²SCAN single point with electric field gradients (6 atoms, 1,452 k-points, 800 eV cutoff): 44 s on 4 vCPUs (AMD EPYC).", "Together these used 9.3 vCPU-minutes."]}}